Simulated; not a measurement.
{"formula": "Hg2Cr2O8·H2O", "space_group": "C2/c", "property": "orbital make-up of the electronic states", "method": {"name": "r²SCAN+rVV10, with Löwdin's projections of the states", "program": "our DFT code", "known_error": "In our tests on 61 crystals, our DFT code and VASP agreed within 0.05 eV on a centre and 1 point on a share nine times in ten, but another choice of orbitals often changes a share by 10 to 60% of itself, and typically moves a centre by 0.1 eV, or by 0.3 for an early metal's d and 0.7 for a metal's p."}, "notes": ["Our DFT code projects the states on free atoms' orbitals, made orthogonal by Löwdin's method, and our own script averages over energy, so counts and shares are approximate.", "A shell's centre is the mean energy of the middle 80% of its filled states, over all its element's atoms, and its marks are the means around their 10% and 90% points. Its count includes its share of the bonds, so a formally empty shell has one too.", "What a shell has below the lowest energy that is counted, as in the 2s bands of N, O and F, is left out, so its count can be short.", "Energies are from the valence-band top, and states are counted down to −12 eV, or −17 for Hg 5d. A shell may have gaps between its marks, so its centre is a mean and needn't be a level. Weight in a distant band can pull a mark far out, and the centre too.", "The shares of the highest filled and the lowest empty state are means over any states that are degenerate with them. Those within 0.3 eV can differ, since a flatter band nearby can outweigh that state.", "The rest of the states lies in shells that aren't named, such as most elements' outer s, or in no orbital, as between the atoms. Most metals' empty p shells aren't projected on, so their neighbours' counts and shares take in part of that weight.", "These states are calculated without spin–orbit coupling, which would split Hg 5d.", "The remaining notes are on the crystal's structure and ground state.", "The gap in r²SCAN+rVV10 is typically 20 to 30% too narrow, by our tests."], "values": {"filled_shells": {"Hg 5d": {"electrons_per_atom": 9.8, "centre_eV": -4.64, "lower_mark_eV": -6.0, "upper_mark_eV": -2.1}, "Cr 3d": {"electrons_per_atom": 3.9, "centre_eV": -3.72, "lower_mark_eV": -5.3, "upper_mark_eV": -2.4}, "O 2p": {"electrons_per_atom": 4.8, "centre_eV": -2.53, "lower_mark_eV": -5.6, "upper_mark_eV": -0.6}, "H 1s": {"electrons_per_atom": 0.3, "centre_eV": -6.74, "lower_mark_eV": -7.1, "upper_mark_eV": -3.9}}, "shares_within_0.3_eV_of_the_valence_band_top_percent": {"O 2p": 78, "Hg 5d": 15, "Cr 3d": 2, "the rest": 5}, "shares_within_0.3_eV_of_the_conduction_band_bottom_percent": {"Cr 3d": 48, "O 2p": 30, "Hg 5d": 1, "the rest": 21}, "shares_of_the_highest_filled_state_percent": {"O 2p": 79, "Hg 5d": 15, "Cr 3d": 1, "the rest": 5}, "shares_of_the_lowest_empty_state_percent": {"Cr 3d": 47, "O 2p": 28, "Hg 5d": 1, "H 1s": 1, "the rest": 23}}, "structure": {"cell": {"a": 11.892, "b": 5.113, "c": 13.065, "beta": 108.53}, "sites": [["Hg", "8f", 0.1245, 0.2245, 0.3743], ["Cr", "8f", 0.1489, 0.3068, 0.0983], ["O", "4e", 0, 0.8538, 0.25], ["O", "8f", 0.049, 0.3617, 0.1651], ["O", "8f", 0.0857, 0.1701, 0.9847], ["O", "8f", 0.2008, 0.4001, 0.573], ["O", "8f", 0.2458, 0.3742, 0.8302], ["H", "8f", 0.0325, 0.264, 0.708]], "relaxed_in": "r²SCAN+rVV10", "starting_structure": "a measured one from the Crystallography Open Database"}, "ground_state": {"method": "r²SCAN+rVV10", "program": "our DFT code", "energy_above_hull_meV_per_atom": 1, "magnetic_order": "none"}, "run_times": {"this_property": ["Our DFT code, r²SCAN+rVV10 single point with density of states (30 atoms, 6×6×6 k-mesh, 12×12×12 k-mesh for the density of states): 2.3 min on 16 vCPUs (AMD EPYC)."]}}